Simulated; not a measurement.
{"formula": "ZrMo2O8", "space_group": "Pmn2_1", "property": "pair of antisites", "of": {"defect": "Mo and Zr on each other's sites", "charge": 0}, "method": {"name": "r²SCAN supercell, relaxed in a fixed cell", "program": "dft", "known_error": "It wasn't checked against measurement; in seven tests a larger cell changed it by up to 0.34 eV, and may change it by more where the two atoms aren't neighbours or leave their sites."}, "notes": ["Only the neutral defect was calculated, though in a crystal with a gap a charged one may cost less.", "An element's sites are numbered in the order in which the structure lists them.", "The remaining notes are on the crystal's structure and ground state.", "A real form can lie above another if it is made at high pressure or temperature. DFT can also misrank two forms, as r²SCAN puts rutile above anatase, and hcp Co above bcc.", "In a wide-gap oxide of Ti, V, Nb, Ta, Mo or W, the gap in r²SCAN is typically 0 to 15% below the measured edge of absorption, by our tests."], "caution": "The crystal's structure or ground state is in some doubt; see the notes after the results.", "structure": {"cell": {"a": 5.908, "b": 7.342, "c": 9.194}, "sites": [["Zr", "2a", 0, 0.2389, 0], ["Mo", "2a", 0, 0.078, 0.4012], ["Mo", "2a", 0, 0.5459, 0.676], ["O", "2a", 0, 0.1268, 0.2119], ["O", "2a", 0, 0.2756, 0.4991], ["O", "2a", 0, 0.3494, 0.7951], ["O", "2a", 0, 0.7238, 0.7929], ["O", "4b", 0.2433, 0.9453, 0.447], ["O", "4b", 0.2455, 0.4196, 0.0725]], "relaxed_in": "r²SCAN", "starting_structure": "a calculated one from the Materials Project"}, "values": {"energy_to_exchange_two_nearby_atoms_eV": null}, "ground_state": {"method": "r²SCAN", "program": "dft", "energy_above_hull_meV_per_atom": 8, "magnetic_order": "none"}, "notes_on_the_results": {"notes": ["Its energy isn't settled. Of the 42 atoms over 5.0 Å away, it moves 1 by more than the 0.5 Å that is allowed. The largest such move is Zr's 0.52 Å, so the supercell may be too small for it, or the crystal unstable. In a supercell of 88 atoms that repeats every 11.8 Å, the calculation gave 2.84 eV for the exchange of Mo2–Zr (3.72 Å). A lone swap's energy in this crystal may be very different, so nothing here counts as a value. A learned potential (PET-OMat) gave DFT its first guess.", "The remaining notes are on the crystal's structure and ground state.", "The crystal lies 8 meV per atom above another structure of this formula, a measured one (COD 1540280) in space group C2/c."]}, "run_times": {"this_property": ["The learned potential PET-OMat, relaxations of a supercell with an antisite pair (88 atoms, 3 defect positions): 3.4 min on 16 vCPUs (AMD EPYC).", "r²SCAN relaxation in a fixed cell, 3 runs (88 atoms, 4 k-points): from 48 s (9 steps) to 62 s (11 steps) on 16 vCPUs (AMD EPYC), summing to 2.7 min.", "r²SCAN single point, 5 runs (88 atoms): from 30 s (4 k-points, spin-polarised) to 97 s (16 k-points) on 16 vCPUs (AMD EPYC), summing to 3.8 min.", "r²SCAN single point, 2 runs (22 atoms): 13 s (16 k-points) and 29 s (64 k-points) on 4 vCPUs (AMD EPYC).", "Together these used 2.7 vCPU-hours.", "Its runs, timed or not, include those on the perfect crystal."]}}